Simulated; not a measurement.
{"formula": "GdYPBr2", "space_group": "P3m1", "property": "electric field gradients and quadrupole couplings", "method": {"name": "r²SCAN+rVV10", "program": "dft", "known_error": "In our tests on 74 crystals, none a known magnet or with a U, 83 quadrupole couplings lay typically 10% from the measured ones, but small ones can be far off, and in four salts with nearly degenerate d orbitals Fe's Mössbauer splittings were mostly 1.6 to 3 times too large."}, "notes": ["The gradients are for atoms at rest. Vzz is the tensor's principal value of largest size. A coupling is the size of eQVzz/h, for the isotope's tabulated quadrupole moment Q (Stone, IAEA, INDC(NDS)-0833, 2021). A site's number counts its element's sites in the structure's order.", "Spin–orbit coupling is left out, which can move the gradients at and beside Gd. In our tests it moved some heavy elements' by next to nothing, and Bi's in Bi₂Se₃ by over half.", "The gradient at Gd is less sure than the known error says: in our tests on three metals, Gd's was 0.4 to 1.6 times the measured one.", "The gradients are those of the magnetic state, whose order, uneven filling of the orbitals or slight distortion can give a site a gradient or an asymmetry that the structure's symmetry forbids. Where it makes a site's atoms differ, the largest is given. An NQR line leaves out the hyperfine field of that order, which would split it.", "The remaining notes are on the crystal's structure and ground state.", "Without a U, r²SCAN+rVV10 can turn an insulating oxide or halide with moments into a metal."], "caution": "Some of these results are doubtful; see the notes after them.", "values": {"sites": {"Gd": {"Vzz_1e21_V_per_m2": 0.2, "asymmetry": 0.62, "isotope": "155Gd", "quadrupole_coupling_size_MHz": 6.16, "highest_NQR_line_MHz": 3.27}, "Y": {"Vzz_1e21_V_per_m2": 0.37, "asymmetry": 0.17}, "P": {"Vzz_1e21_V_per_m2": 0.39, "asymmetry": 0.06}, "Br1": {"Vzz_1e21_V_per_m2": -0.17, "asymmetry": 0.28, "Vzz_axis": "along c", "isotope": "79Br", "quadrupole_coupling_size_MHz": 1.3, "highest_NQR_line_MHz": 0.656}, "Br2": {"Vzz_1e21_V_per_m2": 0.64, "asymmetry": 0.05, "Vzz_axis": "along c", "isotope": "79Br", "quadrupole_coupling_size_MHz": 4.8, "highest_NQR_line_MHz": 2.4}}}, "structure": {"cell": {"a": 4.005, "c": 9.841}, "sites": [["Gd", "1a", 0, 0, 0], ["Y", "1b", "1/3", "2/3", 0.3117], ["P", "1c", "2/3", "1/3", 0.1582], ["Br", "1a", 0, 0, 0.4946], ["Br", "1b", "1/3", "2/3", 0.814]], "relaxed_in": "r²SCAN+rVV10", "starting_structure": "a calculated one from the Open Quantum Materials Database"}, "ground_state": {"method": "r²SCAN+rVV10", "program": "dft", "energy_above_hull_meV_per_atom": 0, "magnetic_order": "antiferromagnetic"}, "notes_on_the_results": {"notes": ["At Br1, a coarser mesh of k-points changes the gradient by 14%.", "By Löwdin's projections, Br1's p orbital along the axis of Vzz holds 1.79 electrons, and the two across it 1.79 each on average; Br2's p orbital along the axis of Vzz holds 1.78 electrons, and the two across it 1.78 each on average. These counts move charge from anions to cations, so they compare only between sites with like neighbours, and to about 0.03 electron. In our tests an imbalance of under 0.2 electron followed the gradient poorly.", "At Gd, Y and P, a coarser mesh of k-points may change the gradient by up to a quarter, or by 0.04 × 10²¹ V/m² where it is small.", "The remaining notes are on the crystal's structure and ground state.", "The crystal's relaxation moved far from the starting structure.", "A non-collinear magnetic order, of which none was calculated, is likely to be lower.", "r²SCAN+rVV10 can choose the wrong magnetic order in a metal."]}, "run_times": {"this_property": ["r²SCAN+rVV10 single point with electric field gradients, 2 runs (20 atoms, spin-polarised): 2.3 min (144 k-points) and 4.0 min (336 k-points) on 16 vCPUs (Intel Xeon).", "r²SCAN+rVV10 single point (20 atoms, 144 k-points, spin-polarised): 3.2 min on 16 vCPUs (Intel Xeon).", "Together these used 2.5 vCPU-hours."]}}